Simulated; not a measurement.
{"formula": "Ti4RuBi2", "space_group": "I4/mcm", "property": "Mössbauer parameters", "of": {"nucleus": "99Ru"}, "method": {"name": "r²SCAN", "program": "dft", "known_error": "In our tests its isomer shifts missed 11 measured ones by 0.06 mm/s on average, of a range of 1.9."}, "notes": ["The parameters are for atoms at rest. Velocities are for the γ ray of 89.4 keV. The coupling is eQVzz, for the excited level's tabulated quadrupole moment Q of +231 mb (Stone, IAEA, INDC(NDS)-0833, 2021).", "The hyperfine field rests on the calculated magnetic order, leaves out its orbital and dipolar parts, which can be as large, and isn't given as a value. In our tests on two oxides, with parallel spins, it was 0.9 and 2.9 times the measured one.", "The isomer shift is against Ru metal, from the density at the nucleus by a straight line that is fitted to the measured shifts of 11 sites. Four of those are complex ions, which we calculated in salts of our own choice. We haven't compared this nucleus's calculated couplings with measured ones.", "Spin–orbit coupling is left out, which can move the gradients at and beside Bi. In our tests it moved some heavy elements' by next to nothing, and Bi's in Bi₂Se₃ by over half.", "The gradients are those of the magnetic state, whose order, uneven filling of the orbitals or slight distortion can give a site a gradient or an asymmetry that the structure's symmetry forbids.", "The remaining notes are on the crystal's structure and ground state.", "r²SCAN can give a metal moments that are too large, or that the real one lacks, and can choose the wrong order."], "caution": "The crystal's structure or ground state is in some doubt; see the notes after the results.", "structure": {"cell": {"a": 10.552, "c": 5.176}, "sites": [["Ti", "16k", 0.0823, 0.1983, 0], ["Ru", "4a", 0, 0, 0.25], ["Bi", "8h", 0.1418, 0.6418, 0]], "relaxed_in": "r²SCAN", "starting_structure": "a calculated one from the Open Quantum Materials Database"}, "values": {"sites": {"Ru": {"isomer_shift_mm_per_s": 0.4, "quadrupole_coupling_mm_per_s": -0.34, "Vzz_1e21_V_per_m2": -4.33, "asymmetry": 0, "Vzz_axis": "along c (towards a neighbouring Ru)", "contact_hyperfine_field_T": null}}}, "ground_state": {"method": "r²SCAN", "program": "dft", "energy_above_hull_meV_per_atom": 84, "magnetic_order": "ferromagnetic", "kind_of_order_is_decided_in_this_method": false}, "notes_on_the_results": {"notes": ["At Ru the calculation gives a contact hyperfine field of −12.9 T, counted as positive along the crystal's net spin moment.", "By Löwdin's projections, Ru's d orbitals hold 7.33 electrons, and dxy + dx²−y² − (dxz + dyz)/2 − dz² is +0.01, with z along the axis of Vzz. These counts move charge from anions to cations, so they compare only between sites with like neighbours, and to about 0.03 electron. A positive imbalance makes Vzz more positive, but uneven p orbitals, which aren't counted, often outweigh it.", "The remaining notes are on the crystal's structure and ground state.", "The magnetic order is undecided, since the lowest states are too close to rank with confidence."]}, "run_times": {"this_property": ["r²SCAN single point with electric field gradients, 2 runs (14 atoms, spin-polarised): 50 s (320 k-points) and 58 s (648 k-points) on 16 vCPUs (Intel Xeon).", "r²SCAN single point (14 atoms, 384 k-points, spin-polarised): 76 s on 16 vCPUs (Intel Xeon).", "Together these used 49 vCPU-minutes."]}}